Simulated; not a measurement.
{"formula": "ZrBe2", "space_group": "P6/mmm", "property": "Bader charges", "method": {"name": "r²SCAN, with Bader's analysis of the density", "program": "our DFT code", "known_error": "In our tests on over 100 crystals, our DFT code's and VASP's mean charges of an element differed by 0.01 e in the median, and by about 0.3 e at most, in perchlorates, where our DFT code's match a calculation with all the electrons."}, "notes": ["A Bader charge is not an oxidation state: in a salt it's usually smaller, and in an alloy it also counts how the atoms share the space.", "Our own script averages the atoms' charges, and gives any maximum of the density on a bond between two like atoms of a non-metal or metalloid to those atoms.", "Electrons between the atoms, as in an electride, count as an atom's unless the density has a maximum there."], "caution": "Some of these results are doubtful; see the notes after them.", "structure": {"cell": {"a": 3.816, "c": 3.247}, "sites": [["Zr", "1a", 0, 0, 0], ["Be", "2d", "1/3", "2/3", 0.5]], "relaxed_in": "r²SCAN", "starting_structure": "a calculated one from the Materials Project"}, "values": {"mean_charges_e": {"Zr": 1.34, "Be": null}, "mean_basin_volumes_Å3": {"Zr": 15.3, "Be": 8.5}, "electrons_outside_the_atoms_per_formula_unit": null}, "ground_state": {"method": "r²SCAN", "program": "our DFT code", "energy_above_hull_meV_per_atom": 23, "magnetic_order": "none"}, "notes_on_the_results": {"notes": ["The density has maxima away from the nuclei, whose 1.91 electrons per formula unit belong to no atom.", "Some are so faint that a small change of the density could remove them. Be has +0.28 e with them and about −0.67 without, so its charge is not settled.", "The basins leave out 21% of the cell, where the density is under 0.001 electrons per bohr³ or belongs to no atom.", "The remaining notes are on the crystal's structure and ground state.", "Learned potentials relaxed some other structures of this formula and put them higher, and DFT didn't calculate them, so one may still be lower."]}, "run_times": {"this_property": ["Our DFT code, r²SCAN single point with Bader charges (3 atoms, 5,780 k-points): 12 s on 4 vCPUs (AMD EPYC)."]}}